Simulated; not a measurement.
{"material": "amorphous SiO₂/largely crystalline HfO₂ with an oxide layer of 75% Pb and 25% Th", "family": "dipole layers between amorphous silica and largely crystalline hafnia", "design": {"dopant": "Pb", "codopant": "Th", "share": 25}, "added_cations_1e14_per_cm2": {"Pb": 5.44, "Th": 1.81}, "method": "Learned potentials made this structure. NEP89 quenched the two films, and PET-MAD relaxed them, and then, with every mass set to 25 u, melted the middle of the stack at 5000 K, held it at 3200 K for 4.5 ps, cooled it to 1400 K in 9 ps and then to 100 K, and relaxed it. r²SCAN at 500 eV (PAW, Γ point, dipole correction) then relaxed it for up to 12 steps, towards 0.12 eV/Å. Atoms tagged 0 stayed where the potentials put them, and those tagged 2 moved as one body. The undoped stacks' and crystalline oxides' values were calculated beforehand in the DFT code, with the same PAW files. A threshold shift is the vacuum step of a blank, which is the same stack with a layer of HfO₂, less this stack's.", "check_against_measurements": "This method missed its check: for six elements, differences between mean shifts were 0.32 V off, where 0.25 was allowed and predicting no change gives 0.44. That supports a large change's direction, and not its size. The other quantities are unchecked. No measured shift was compared for Pb. No measured shift was compared for Th.", "limits": "There is no silicon channel, gate metal or fixed charge, and the layer was put at the interface by hand. The potentials have no explicit long-range electrostatics. PET-MAD's energies favour large dipoles more than r²SCAN's do, so it probably exaggerates differences between layers. The slab's free faces can set its gap. The melt's height is fixed by an assumed volume for each oxide, which the added thickness mostly repeats.", "note": "This is one small glass. Its step scatters from glass to glass by 0.6 to 1.2 V, depending on the layer, so only the mean of many is a prediction. A state's shares are as the DFT code divides it among the atoms, and another division would give other shares.", "zero_of_the_shifts": "The blank only adds HfO₂ to HfO₂, which should shift nothing, yet its vacuum step lies 0.26 ± 0.05 V from that of the stack with no layer, for an unknown cause. So the zero of these shifts is unsure by about that much, and those from the blank were mostly more negative than the measured ones.", "threshold_shift_of_all_cells_V": {"mean": -0.705, "standard_error": 0.078, "cells": 128, "mean_from_the_stack_with_no_layer": -0.44}, "r2SCAN": {"vacuum_step_hafnia_less_silica_eV": -1.742, "slab_gap_eV": 3.548, "highest_filled_state_shares": {"O": 0.95, "Si": 0.03, "Hf": 0.0, "Pb": 0.0, "Th": 0.01}, "lowest_empty_state_shares": {"O": 0.4, "Si": 0.01, "Hf": 0.08, "Pb": 0.5, "Th": 0.01}, "threshold_shift_V": 1.008, "largest_force_left_eV_per_angstrom": 0.865, "dopants": {"Pb": {"effective_coordination_number": 3.75, "oxygen_bond_angstrom": 2.367, "share_of_its_oxygens_on_Si": 0.35, "share_of_its_oxygens_on_Hf": 0.59}, "Th": {"effective_coordination_number": 5.66, "oxygen_bond_angstrom": 2.315, "share_of_its_oxygens_on_Si": 0.33, "share_of_its_oxygens_on_Hf": 0.58}}, "Si_O_Si_bridges": 43, "oxygens_on_one_Si": 10, "O_O_bonds": 0}, "structure_from_the_learned_potentials": {"cell_angstrom": [10.5, 10.5, 30.0], "elements": "O O Si O O O O O O O Si O O O Si Si O O Si Si O O Si Si O O Si O Si Si O Si Si Si Si Si O Si Si O Si O Si O O O O O Si O O O O O O Si O O O O O O O Si O O Si O O O O O O Hf Hf Hf O O O Hf O O O O O Hf O O O Hf Hf Hf O O O Hf O O O O O Hf O O O O O O O Hf O O O O Hf O Hf O O Hf Hf O O O Hf O O O O O Hf O Hf Hf Hf Hf O Hf O O O Hf O Hf O O Pb O Pb Pb O Pb O Pb Th O O Th O O Pb O", "tags": "101000101101001011110110100000111000111111111010111100001000001000010111221122212111221111121222212112122121221211111212211122222221111211122221111111111111111111", "positions_angstrom": [[8.521, 8.647, 10.288], [10.096, 2.97, 6.296], [0.864, 9.812, 11.605], [10.276, 7.886, 8.42], [8.275, 9.634, 7.776], [0.673, 5.413, 7.538], [8.167, 4.726, 10.661], [6.567, 9.819, 5.631], [1.077, 6.452, 10.004], [1.752, 0.249, 12.596], [7.968, 6.648, 6.645], [8.155, 2.145, 12.936], [10.433, 0.871, 7.841], [6.603, 4.826, 8.638], [9.518, 2.771, 13.638], [10.237, 1.318, 6.286], [2.774, 2.169, 14.141], [8.996, 0.347, 17.132], [6.753, 7.688, 13.23], [3.845, 5.098, 11.235], [8.426, 7.992, 5.79], [2.924, 2.213, 11.437], [7.78, 1.851, 11.37], [3.906, 7.888, 8.196], [3.532, 6.703, 11.229], [9.047, 0.356, 5.662], [1.273, 0.52, 8.672], [5.052, 3.951, 6.816], [8.095, 9.594, 6.164], [8.754, 8.41, 8.728], [6.612, 2.712, 10.625], [4.522, 8.019, 11.185], [3.049, 2.702, 9.874], [2.573, 0.771, 6.132], [4.541, 2.48, 7.267], [5.128, 10.182, 6.297], [3.984, 9.202, 12.102], [8.234, 5.104, 14.624], [8.396, 9.596, 11.579], [1.02, 8.298, 12.118], [6.665, 4.308, 10.195], [5.969, 7.508, 11.793], [1.995, 1.86, 12.765], [3.099, 4.332, 10.012], [2.979, 4.785, 12.579], [2.347, 10.496, 7.568], [7.354, 0.294, 11.262], [4.578, 6.407, 8.047], [9.475, 3.778, 10.288], [0.177, 4.345, 11.142], [5.439, 4.891, 11.105], [9.164, 2.215, 10.631], [7.896, 7.128, 8.214], [5.435, 1.147, 6.978], [3.135, 2.264, 6.471], [9.962, 4.317, 7.259], [9.249, 4.413, 13.535], [4.354, 2.448, 8.873], [2.32, 7.533, 7.957], [6.473, 6.124, 6.288], [8.878, 5.3, 6.535], [1.109, 0.936, 5.451], [4.401, 8.469, 9.64], [0.96, 6.769, 8.432], [9.624, 3.639, 8.706], [4.681, 8.892, 7.182], [5.628, 5.337, 7.439], [1.784, 2.007, 9.16], [3.78, 10.468, 5.373], [7.948, 8.753, 12.88], [7.58, 6.408, 13.846], [1.149, 10.087, 9.999], [5.831, 5.687, 22.617], [7.086, 2.185, 24.198], [8.654, 3.932, 19.355], [8.71, 0.406, 19.13], [8.554, 5.689, 22.803], [5.832, 2.186, 22.616], [5.794, 0.436, 24.573], [0.435, 5.819, 16.709], [5.792, 7.442, 24.572], [7.181, 0.468, 20.521], [9.923, 3.93, 20.964], [7.222, 7.379, 20.626], [0.539, 3.938, 24.565], [9.67, 7.438, 23.091], [1.988, 0.436, 20.889], [9.933, 7.347, 20.87], [4.707, 3.936, 20.788], [3.379, 7.538, 19.391], [3.429, 0.362, 19.446], [7.088, 9.184, 24.198], [7.508, 9.093, 18.799], [3.306, 2.188, 22.812], [5.834, 9.183, 22.615], [9.668, 3.938, 23.09], [0.54, 0.437, 24.565], [7.222, 3.947, 20.751], [8.556, 9.187, 22.804], [7.437, 5.605, 18.757], [9.948, 9.259, 19.192], [4.418, 7.44, 23.103], [9.996, 5.495, 18.882], [8.235, 7.436, 24.621], [2.98, 3.938, 24.625], [4.71, 5.974, 18.896], [5.792, 3.94, 24.573], [4.726, 1.895, 18.891], [8.233, 3.938, 24.617], [1.831, 9.186, 24.198], [9.957, 2.268, 18.921], [0.538, 7.438, 24.565], [2.219, 9.218, 18.967], [9.148, 5.418, 15.921], [6.038, 5.688, 20.476], [9.762, 7.552, 17.276], [0.825, 2.167, 20.48], [0.582, 5.682, 22.609], [2.037, 6.131, 18.579], [1.832, 5.685, 24.197], [7.087, 5.688, 24.198], [1.975, 7.421, 20.831], [4.689, 7.43, 20.987], [4.709, 0.435, 21.008], [9.669, 0.438, 23.092], [3.304, 9.19, 22.812], [2.979, 0.438, 24.627], [3.304, 5.689, 22.811], [0.578, 2.186, 22.61], [8.235, 0.436, 24.62], [4.42, 0.438, 23.104], [9.938, 0.544, 20.919], [8.789, 7.494, 19.151], [0.858, 9.222, 20.555], [6.155, 9.148, 20.443], [4.42, 3.94, 23.101], [1.896, 3.985, 20.445], [6.02, 2.208, 20.428], [4.978, 3.947, 17.012], [0.581, 9.183, 22.61], [8.552, 2.187, 22.804], [1.833, 2.187, 24.197], [2.978, 7.438, 24.626], [0.824, 5.707, 20.446], [4.706, 9.17, 19.026], [6.987, 4.263, 15.231], [8.985, 9.086, 15.893], [9.477, 2.343, 15.175], [0.534, 1.75, 16.638], [6.082, 5.895, 16.843], [1.466, 4.019, 16.906], [3.862, 9.418, 14.17], [1.285, 6.103, 14.946], [6.531, 2.351, 16.441], [0.989, 6.096, 12.113], [5.755, 8.251, 14.363], [2.144, 1.879, 18.847], [3.334, 3.917, 18.62], [0.474, 2.477, 12.949], [9.825, 10.254, 11.906], [3.08, 4.31, 14.878], [7.403, 2.38, 18.7]]}, "structure_after_r2SCAN": {"cell_angstrom": [10.5, 10.5, 30.0], "elements": "O O Si O O O O O O O Si O O O Si Si O O Si Si O O Si Si O O Si O Si Si O Si Si Si Si Si O Si Si O Si O Si O O O O O Si O O O O O O Si O O O O O O O Si O O Si O O O O O O Hf Hf Hf O O O Hf O O O O O Hf O O O Hf Hf Hf O O O Hf O O O O O Hf O O O O O O O Hf O O O O Hf O Hf O O Hf Hf O O O Hf O O O O O Hf O Hf Hf Hf Hf O Hf O O O Hf O Hf O O Pb O Pb Pb O Pb O Pb Th O O Th O O Pb O", "tags": "101000101101001011110110100000111000111111111010111100001000001000010111221122212111221111121222212112122121221211111212211122222221111211122221111111111111111111", "positions_angstrom": [[8.519, 8.675, 10.292], [10.096, 2.97, 6.296], [0.883, 9.801, 11.612], [10.276, 7.886, 8.42], [8.275, 9.634, 7.776], [0.673, 5.413, 7.538], [8.248, 4.759, 10.642], [6.567, 9.819, 5.631], [1.086, 6.484, 9.996], [1.817, 0.229, 12.568], [7.968, 6.648, 6.645], [8.224, 2.224, 12.952], [10.433, 0.871, 7.841], [6.603, 4.826, 8.638], [9.658, 2.873, 13.492], [10.237, 1.318, 6.286], [2.85, 2.223, 14.078], [9.49, 0.552, 16.696], [6.732, 7.635, 13.027], [3.882, 5.11, 11.111], [8.426, 7.992, 5.79], [3.015, 2.202, 11.383], [7.828, 1.914, 11.37], [3.906, 7.888, 8.196], [3.555, 6.704, 11.176], [9.047, 0.356, 5.662], [1.273, 0.52, 8.672], [5.052, 3.951, 6.816], [8.095, 9.594, 6.164], [8.754, 8.41, 8.728], [6.668, 2.774, 10.638], [4.513, 8.043, 11.139], [3.05, 2.713, 9.832], [2.573, 0.771, 6.132], [4.541, 2.48, 7.267], [5.128, 10.182, 6.297], [4.016, 9.117, 12.187], [8.679, 5.374, 14.259], [8.371, 9.645, 11.574], [1.079, 8.296, 12.134], [6.73, 4.354, 10.19], [6.022, 7.532, 11.554], [2.11, 1.827, 12.704], [3.136, 4.348, 9.896], [2.99, 4.721, 12.417], [2.347, 10.496, 7.568], [7.4, 0.378, 11.212], [4.578, 6.407, 8.047], [9.558, 3.797, 10.276], [0.37, 4.276, 10.994], [5.482, 4.921, 11.083], [9.229, 2.25, 10.667], [7.896, 7.128, 8.214], [5.435, 1.147, 6.978], [3.135, 2.264, 6.471], [9.962, 4.317, 7.259], [9.539, 4.503, 13.156], [4.354, 2.448, 8.873], [2.32, 7.533, 7.957], [6.473, 6.124, 6.288], [8.878, 5.3, 6.535], [1.109, 0.936, 5.451], [4.332, 8.537, 9.62], [0.96, 6.769, 8.432], [9.624, 3.639, 8.706], [4.681, 8.892, 7.182], [5.628, 5.337, 7.439], [1.774, 2.01, 9.152], [3.78, 10.468, 5.373], [7.723, 8.932, 12.871], [7.883, 6.499, 13.386], [1.116, 10.092, 10.001], [6.416, 5.939, 22.128], [7.671, 2.437, 23.709], [9.199, 4.182, 18.9], [9.289, 0.705, 18.676], [9.139, 5.941, 22.314], [6.417, 2.437, 22.127], [6.379, 0.688, 24.084], [1.043, 6.213, 16.32], [6.377, 7.694, 24.084], [7.732, 0.673, 19.999], [10.494, 4.192, 20.481], [7.78, 7.641, 20.184], [1.124, 4.189, 24.076], [10.255, 7.689, 22.602], [2.56, 0.691, 20.412], [10.514, 7.561, 20.407], [5.28, 4.173, 20.308], [3.919, 7.798, 18.911], [3.97, 0.618, 18.956], [7.673, 9.436, 23.709], [7.998, 9.232, 18.217], [3.891, 2.44, 22.324], [6.419, 9.434, 22.126], [10.253, 4.189, 22.601], [1.125, 0.688, 24.076], [7.79, 4.183, 20.304], [9.141, 9.438, 22.316], [7.99, 5.852, 18.331], [10.411, 9.5, 18.819], [5.003, 7.692, 22.614], [10.549, 5.738, 18.402], [8.82, 7.687, 24.132], [3.565, 4.189, 24.136], [5.215, 6.203, 18.481], [6.377, 4.191, 24.084], [5.266, 2.152, 18.433], [8.818, 4.189, 24.128], [2.416, 9.438, 23.709], [10.498, 2.513, 18.463], [1.123, 7.689, 24.076], [2.735, 9.474, 18.479], [9.838, 5.893, 15.281], [6.603, 5.93, 20.001], [10.319, 7.847, 16.888], [1.396, 2.427, 19.996], [1.167, 5.933, 22.12], [2.556, 6.414, 18.083], [2.417, 5.937, 23.708], [7.672, 5.939, 23.709], [2.55, 7.674, 20.36], [5.255, 7.714, 20.496], [5.273, 0.668, 20.514], [10.254, 0.69, 22.603], [3.889, 9.442, 22.323], [3.564, 0.69, 24.138], [3.889, 5.941, 22.322], [1.164, 2.437, 22.122], [8.82, 0.688, 24.131], [5.005, 0.69, 22.615], [10.524, 0.823, 20.447], [9.336, 7.683, 18.72], [1.412, 9.479, 20.073], [6.689, 9.377, 19.932], [5.005, 4.192, 22.612], [2.465, 4.243, 19.964], [6.576, 2.446, 19.948], [5.467, 4.19, 16.59], [1.166, 9.434, 22.121], [9.137, 2.438, 22.315], [2.418, 2.439, 23.708], [3.563, 7.689, 24.137], [1.393, 5.958, 19.971], [5.234, 9.425, 18.512], [7.543, 4.551, 15.071], [8.803, 9.2, 15.847], [9.639, 2.738, 15.1], [1.034, 1.998, 16.145], [6.491, 6.185, 16.38], [1.944, 4.312, 16.411], [3.467, 8.589, 14.173], [2.118, 6.657, 14.692], [7.201, 2.511, 15.98], [1.06, 6.06, 12.064], [5.627, 7.687, 14.209], [2.674, 2.128, 18.349], [3.893, 4.148, 18.154], [0.57, 2.413, 12.868], [9.833, 10.198, 11.966], [3.6, 4.338, 14.584], [7.954, 2.626, 18.258]]}, "run_times": ["melt and quench of 2 cells with the learned potential PET-MAD, 64 runs (162 atoms): 2,107 to 6,017 s each on 4 vCPUs (AMD EPYC, Intel Xeon).", "r²SCAN relaxation, 128 runs (162 atoms): 150 to 1,161 s each on 16 vCPUs (AMD EPYC, Intel Xeon).", "HSE06 single point, 4 runs (162 atoms): 513 to 1,019 s each on 16 vCPUs (AMD EPYC, Intel Xeon)."]}